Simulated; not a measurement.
{"formula": "CaMn2O4", "space_group": "Pbcm", "property": "relaxed structure and ground state", "method": {"name": "LAK", "program": "VASP 6.6.1", "in_general": "The crystal is relaxed with density functional theory in VASP, a plane-wave PAW code, using LAK, a meta-GGA functional, with spin. DFT starts from a learned potential's guess (PET-MAD or PET-OMat) where that lies near the starting structure, and from the starting structure too where the guess goes far. A few collinear magnetic orders are tried wherever a moment survives, and the relaxation keeps the starting symmetry unless such an order lowers it. All this is at 0 K, for perfectly ordered crystals, without zero-point energy, spin–orbit coupling, a Hubbard U or long-range dispersion forces. VASP gives the energies, forces and stresses, and our own optimiser moves the atoms and the cell, with the stress corrected for the finite cutoff."}, "structure": {"cell": {"a": 3.191, "b": 10.135, "c": 9.725}, "sites": [["Ca", "4d", 0.1736, 0.149, 0.25], ["Mn", "8e", 0.3037, 0.6122, 0.5689], ["O", "4c", 0.076, 0.25, 0], ["O", "4d", 0.3176, 0.8155, 0.25], ["O", "8e", 0.3054, 0.5287, 0.1077]], "relaxed_in": "LAK", "starting_structure": "a measured one from the Crystallography Open Database", "before_relaxation": {"space_group": "Pbcm", "cell": {"a": 3.149, "b": 9.98, "c": 9.66}, "sites": [["Ca", "4d", 0.185, 0.15, 0.25], ["Mn", "8e", 0.292, 0.613, 0.567], ["O", "4c", 0.099, 0.25, 0], ["O", "4d", 0.31, 0.814, 0.25], ["O", "8e", 0.295, 0.5263, 0.1085]]}}, "values": {"volume_Å3_per_atom": 11.23, "density_g_per_cm3": 4.52, "formation_energy_eV_per_atom": -2.542, "band_gap_eV": 2.15, "least_direct_gap_eV": 2.18, "magnetic_order": "antiferromagnetic", "net_spin_moment_μB_per_formula_unit": 0.0, "largest_atomic_spin_moment_μB": 3.27}, "measured": ["Measured at 280 K: a = 3.149 Å, b = 9.980 Å and c = 9.660 Å (Zouari et al., Journal of Alloys and Compounds, 2003; COD 9012372). The relaxed volume is 3.6% larger. In the measured cell, the relaxed fractional coordinates put every atom within 0.08 Å of its measured place."], "notes_on_the_results": {"notes": ["Relaxed CaMn₂O₄: space group Pbcm, 28 atoms in the primitive cell, 11.23 Å³ per atom, 4.52 g/cm³", "Neighbours: Ca has 8 O at 2.30 to 2.66 Å. Mn has 6 O (4 at 1.91 to 1.97 and 2 at 2.44 to 2.51 Å) [MnO₆ octahedron, uneven bonds, angles 81 to 96°]. O1 has 4 Mn (2 at 1.97 and 2 at 2.51 Å, the nearest two 104° apart) and 2 Ca at 2.66 Å. O2 has 2 Mn at 1.91 Å (135° apart) and 2 Ca at 2.30 and 2.34 Å. O3 has 3 Mn (1 at 1.91, 1 at 1.93 and 1 at 2.44 Å, the nearest two 99° apart) and 2 Ca at 2.40 and 2.48 Å. The shortest Mn–Mn distance is 2.92 Å, Ca–Ca 3.19 Å and Ca–Mn 3.21 Å.", "Formation energy: −2.542 eV per atom, from fcc Ca (space group Fm-3m), antiferromagnetic δ-Mn (space group Im-3m, not its usual form) and O₂ molecules.", "Magnetism: antiferromagnetic, with no net moment. Spins are opposed in all of the Mn–Mn pairs at 2.92 Å and in none at 3.10 Å. The pairs that O bridges at over 140° are Mn–O–Mn at 4.45 Å (166°), all parallel. The moments within atomic spheres, whose radii are about 0.4 of each atom's shortest bond and so grow with it, are Mn ±3.27, O1 ±0.09, O3 ±0.07 μB.", "No state is clearly lower than this one, of those found from 25 collinear starts. On the structure relaxed from parallel spins, rougher runs with fewer k-points give the states these energies in meV per Mn, by the share of Mn–Mn pairs that are opposed: this order (all at 2.93 Å, none at 3.12 Å, none at 3.19 Å, all at 3.52 Å and none at 4.46 Å), −37; all at 2.93 Å, all at 3.12 Å, all at 3.19 Å, all at 3.52 Å and none at 4.46 Å, −37; all at 2.93 Å, all at 3.12 Å, all at 3.19 Å, none at 3.52 Å and none at 4.46 Å, −27; all at 2.93 Å, none at 3.12 Å, none at 3.19 Å, none at 3.52 Å and none at 4.46 Å, −27; all at 2.93 Å, none at 3.12 Å, all at 3.19 Å, all at 3.52 Å and all at 4.46 Å, −19.0; parallel, 0. With each relaxed and with the full k-points, this state lies 39 meV per Mn below parallel spins. The list leaves out further states, from −23 up.", "Band gap (LAK): 2.15 eV, indirect, from Γ to a point near k = (0.18, 0, 0). The least direct gap is 2.18 eV, at Γ. Here k is in the reciprocal axes of the conventional cell."]}, "run_times": {"this_calculation": ["The learned potential PET-OMat, first guess at the structure, which DFT may not use (28 atoms): 10 s on 4 vCPUs (AMD EPYC).", "VASP, LAK single point, 12 runs (28 atoms, spin-polarised, light settings): from 13 min to 15 min (both of those: 20 k-points) on 4 vCPUs, summing to 2.7 h.", "VASP, LAK single point, 18 runs (spin-polarised): from 5.3 min (28 atoms, 20 k-points, light settings) to 71 min (56 atoms, 45 k-points) on 16 vCPUs, summing to 5.2 h.", "The learned potential PET-OMat, finite-difference Hessian to precondition DFT's relaxation, 3 runs: from 11 s (28 atoms) to 17 s (56 atoms) on 4 vCPUs, summing to 44 s.", "VASP, LAK relaxation, 3 runs (spin-polarised): from 28 min (28 atoms, 20 k-points, 4 steps) to 98 min (56 atoms, 12 k-points, 5 steps) on 16 vCPUs (AMD EPYC), summing to 2.6 h.", "VASP, LAK single point with band energies (28 atoms, 90 k-points, bands at 92 k-points, spin-polarised): 93 min on 16 vCPUs (AMD EPYC).", "Together these used 160 vCPU-hours."]}}